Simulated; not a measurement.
{"material": "ScB₁₂ on AlGaSb₂(001)", "family": "metallic compounds on III–V and II–VI semiconductors", "design": {"semiconductor": "AlGaSb2", "face": "(001)", "contact": "ScB12"}, "name": "ScB₁₂ on AlGaSb₂(001)", "semiconductor": "AlGaSb2", "semiconductor_face": "(001)", "contact": "ScB12", "contact_structure": "relaxed from COD 1511397", "contact_space_group": "Fm-3m", "spin": "none, so any magnetic order is left out", "terminating_element": null, "segregated_element": null, "method": "Periodic cells of alternating semiconductor and contact, each with two interfaces and its own orientation of the contact, which takes the strain. The learned potential PET-MAD chose each cell's endings and arrangement. Our DFT code then relaxed all but the semiconductor's middle in r²SCAN (PAW, 480 eV). A barrier joins r²SCAN's Fermi level to the bulk's HSE06 band edges through the electrostatic potential in that middle, with spin–orbit coupling in the valence edge. It and the interface energy are means of the cell's two interfaces. The interface energy is against the bulk semiconductor and the strained contact, whose strain energy is the learned potential's, at the chemical potentials given, which are in the middle of any range that is left free, and against the pure element for any added atoms. That with no reservoir has each cell at the potentials that favour it least, of those that the two crystals allow with the difference between the two mixed elements held as given. A relaxation has settled once its forces are under 0.12 eV/Å and the next step promises under 0.03 eV, or once they are under 0.35 eV/Å and two steps have gained under 0.03 eV.", "check_against_measurements": {"summary": "This method failed its comparison with measurements on such contacts. Against 47 published barriers of cleanly laid contacts on III–V crystals, nearly all pure metals and two on an antimony-covered face, it was 0.30 eV off (root mean square), and 0.19 eV too low on average. The difference between two contacts on one crystal was 0.22 eV off, which is worse than the 0.17 eV of predicting none, though the difference between two semiconductors under one metal did beat that. These compounds, the ordered alloys and interface energies are unchecked. So these values are this method's, and aren't known to be a real contact's.", "properties": {}}, "notes": ["with one cell, the barrier is that of the arrangement found, and another search could give a different one", "every interface is clean and at 0 K; the search lets the outer 3 to 4 Å of each crystal mix, which for a reactive metal can take up most or all of the contact, as that may be only 11 Å thick", "the search is short and can miss the lowest arrangement, and the barriers have no image lowering or band bending", "the k-mesh is shifted to leave out the zone's centre, so states at a band's very edge aren't sampled; a negative barrier means that the Fermi level lies in the band, and its size is rough", "VASP supplied the band edges' small steps from the k-mesh to the true extrema, and the spin–orbit shift", "the two mixed elements' chemical potentials differ as the energies of formation of AlSb and GaSb do, or as nearly as the contact allows", "AlGaSb₂ is an ordered crystal, which stands for the alloy with equal parts", "a parent compound's calculated gap is 0.2 to 0.4 eV too narrow, so this crystal's is probably narrower than the real alloy's"], "caution": "Some of these results are doubtful; see the notes after them.", "electron_barrier_eV": 0.5, "hole_barrier_eV": 0.35, "hse06_band_gap_eV": 0.85, "interface_energy_J_per_m2": 1.16, "interface_energy_with_no_reservoir_J_per_m2": 2.09, "values_are": "means over the cells", "cells_without_a_result": 0, "barrier_standard_error_eV": 0.15, "barrier_standard_error_is": "from the difference between a cell's two interfaces", "chemical_potentials_against_the_elements_eV": {"Al": -0.3, "Ga": -0.23, "Sb": -0.23, "Sc": -1.49, "B": -0.12}, "cells": [{"contact_face": "(111)", "contact_strains_percent": [-0.0, -3.8], "area_angstrom2": 114.0, "formula": "Al30B180Ga30Sb54Sc23", "electron_barrier_eV": 0.5, "hole_barrier_eV": 0.35, "interface_energy_J_per_m2": 1.16, "rough_electron_barriers_at_the_semiconductors_upper_and_lower_faces_from_the_field_in_its_middle_eV": [0.35, 0.65], "k_mesh": [4, 2, 1], "largest_force_eV_per_angstrom": 0.11, "relaxation_settled": true, "thickest_mixed_layer_angstrom": 1.1, "contact_atoms": 203, "contact_atoms_over_3.6_angstrom_from_the_semiconductors": 104, "structure_from_the_learned_potential": {"lattice_angstrom": [[-8.716, 0.0, 0.0], [-4.358, -13.075, 0.0], [-1.02, -3.615, 42.901]], "species": ["B", "B", "B", "B", "B", "B", "B", "B", "B", "B", "B", "B", "B", "B", "B", "B", "B", "B", "B", "B", "B", "B", "B", "B", "B", "B", "B", "B", "B", "B", "B", "B", "B", "B", "B", "B", "B", "B", "B", "B", "B", "B", "B", "B", "B", "Sc", "Sc", "Sc", "Sc", "Sc", "Ga", "Ga", "Ga", "Ga", "Ga", "Ga", "Sc", "Sb", "Sb", "Sb", "Sb", "Sb", "Sb", "Al", "Al", "Al", "Al", "Al", "Al", "Sb", "Sb", "Sb", "Sb", "Sb", "Sb", "Ga", "Ga", "Ga", "Ga", "Ga", "Ga", "Sb", "Sb", "Sb", "Sb", "Sb", "Sb", "Al", "Al", "Al", "Al", "Al", "Al", "Sb", "Sb", "Sb", "Sb", "Sb", "Sb", "Ga", "Ga", "Ga", "Ga", "Ga", "Ga", "Sb", "Sb", "Sb", "Sb", "Sb", "Sb", "Al", "Al", "Al", "Al", "Al", "Al", "Sb", "Sb", "Sb", "Sb", "Sb", "Sb", "Ga", "Ga", "Ga", "Ga", "Ga", "Ga", "Sb", "Sb", "Sb", "Sb", "Sb", "Sb", "Al", "Al", "Al", "Al", "Al", "Al", "Sb", "Sb", "Sb", "Sb", "Sb", "Sb", "Ga", "Ga", "Ga", "Ga", "Ga", "Ga", "Sb", "Sb", "Sb", "Sb", "Sb", "Sb", "Sc", "Sc", "Al", "Al", "Al", "Al", "Al", "Al", "Sc", "Sc", "Sc", "Sc", "Sc", "B", "B", "B", "B", "B", "B", "B", "B", "B", "B", "B", "B", "B", "B", "B", "B", "B", "B", "B", "B", "B", "B", "B", "B", "B", "B", "B", "B", "B", "B", "B", "B", "B", "B", "B", "B", "B", "B", "B", "B", "B", "B", "B", "B", "B", "B", "B", "B", "B", "B", "B", "B", "B", "B", "B", "B", "B", "B", "B", "B", "Sc", "Sc", "Sc", "Sc", "Sc", "B", "B", "B", "B", "B", "B", "B", "B", "B", "B", "B", "B", "B", "B", "B", "B", "B", "B", "B", "B", "B", "B", "B", "B", "B", "B", "B", "B", "B", "B", "B", "B", "B", "B", "B", "B", "B", "B", "B", "B", "B", "B", "B", "B", "B", "B", "B", "B", "B", "B", "B", "B", "B", "B", "B", "B", "B", "B", "B", "B", "Sc", "Sc", "Sc", "Sc", "Sc", "B", "B", "B", "B", "B", "B", "B", "B", "B", "B", "B", "B", "B", "B", "B"], "cartesian_positions_angstrom": [[-3.191, -3.897, -17.203], [-6.184, -7.404, -17.312], [-7.619, -6.542, -17.234], [-7.504, -11.781, -17.097], [-7.536, -1.298, -17.09], [-1.772, -4.764, -17.14], [-9.006, -3.916, -17.262], [-9.026, -9.117, -17.114], [-6.092, -12.659, -17.153], [-4.652, -1.216, -17.116], [-6.11, -2.136, -17.168], [-3.192, -9.079, -17.015], [-4.754, -6.43, -17.053], [-8.992, -2.234, -17.198], [-9.068, -7.44, -17.088], [-4.644, -11.723, -17.028], [-6.145, -3.87, -17.132], [-4.688, -4.743, -17.14], [-9.033, -12.606, -17.128], [-1.757, -1.334, -17.193], [-10.514, -6.493, -17.224], [-7.533, -4.789, -17.2], [-11.937, -12.63, -17.245], [-10.538, -11.742, -17.104], [-4.642, -10.009, -17.053], [-10.495, -9.985, -16.926], [-3.202, -2.158, -17.126], [-3.248, -7.312, -17.133], [-7.54, -10.042, -17.007], [-6.105, -9.129, -16.916], [-5.745, -7.903, -15.694], [-4.128, -3.85, -15.678], [-4.368, -8.988, -15.615], [-8.548, -6.518, -15.645], [-8.432, -11.748, -15.625], [-1.315, -0.505, -15.687], [-10.056, -5.67, -15.69], [-5.674, -2.999, -15.651], [-8.576, -1.452, -15.651], [-8.551, -4.758, -15.737], [-12.822, -12.784, -15.668], [-8.669, -9.939, -15.594], [-4.182, -2.083, -15.613], [-4.166, -7.222, -15.579], [-10.083, -11.051, -15.527], [-6.076, -0.47, -15.242], [-10.499, -8.166, -15.192], [-1.72, -3.099, -15.299], [-6.136, -5.496, -15.226], [-6.02, -11.044, -15.188], [-7.607, -8.13, -14.558], [-3.192, -5.477, -14.536], [-3.162, -0.472, -14.538], [-7.598, -3.123, -14.62], [-12.041, -11.722, -14.015], [-4.155, -9.483, -13.533], [-8.882, -10.963, -13.376], [-6.733, -4.407, -12.359], [-1.802, -4.342, -12.39], [-6.198, -12.935, -12.304], [-10.677, -8.718, -12.258], [-6.221, -0.054, -12.254], [-6.446, -8.82, -12.252], [-2.212, -2.141, -10.89], [-10.809, -6.455, -10.802], [-6.593, -6.535, -10.787], [-6.522, -2.285, -10.792], [-10.934, -10.94, -10.739], [-6.67, -10.958, -10.649], [-8.743, -2.167, -9.286], [-4.344, -6.502, -9.312], [-8.708, -6.555, -9.173], [-4.414, -10.884, -9.218], [-4.343, -2.186, -9.258], [-8.811, -10.897, -9.116], [-8.721, -8.703, -7.641], [-8.714, -4.32, -7.704], [-4.353, -8.672, -7.719], [-4.352, -4.36, -7.707], [-4.364, -0.046, -7.673], [0.0, -0.018, -7.705], [-10.896, -8.716, -6.152], [-2.179, -4.358, -6.152], [-6.537, -8.716, -6.152], [-6.537, -4.358, -6.152], [-6.537, 0.0, -6.152], [-2.179, 0.0, -6.152], [-10.896, -10.896, -4.608], [-2.179, -6.537, -4.608], [-6.537, -10.896, -4.608], [-6.537, -6.537, -4.608], [-6.537, -2.179, -4.608], [-2.179, -2.179, -4.608], [-8.716, -10.896, -3.064], [-8.716, -6.537, -3.064], [-4.358, -10.896, -3.064], [-4.358, -6.537, -3.064], [-4.358, -2.179, -3.064], [-8.716, -2.179, -3.064], [-8.716, -8.716, -1.532], [-8.716, -4.358, -1.532], [-4.358, -8.716, -1.532], [-4.358, -4.358, -1.532], [-4.358, 0.0, -1.532], [0.0, 0.0, -1.532], [-10.896, -8.716, 0.0], [-2.179, -4.358, 0.0], [-6.537, -8.716, 0.0], [-6.537, -4.358, 0.0], [-6.537, 0.0, 0.0], [-2.179, 0.0, 0.0], [-10.896, -10.896, 1.544], [-2.179, -6.537, 1.544], [-6.537, -10.896, 1.544], [-6.537, -6.537, 1.544], [-6.537, -2.179, 1.544], [-2.179, -2.179, 1.544], [-8.716, -10.896, 3.088], [-8.716, -6.537, 3.088], [-4.358, -10.896, 3.088], [-4.358, -6.537, 3.088], [-4.358, -2.179, 3.088], [-8.716, -2.179, 3.088], [-8.716, -8.716, 4.62], [-8.716, -4.358, 4.62], [-4.358, -8.716, 4.62], [-4.358, -4.358, 4.62], [-4.358, 0.0, 4.62], [0.0, 0.0, 4.62], [-10.896, -8.716, 6.152], [-2.179, -4.358, 6.152], [-6.537, -8.716, 6.152], [-6.537, -4.358, 6.152], [-6.537, 0.0, 6.152], [-2.179, 0.0, 6.152], [-10.961, -10.907, 7.696], [-2.21, -6.538, 7.69], [-6.539, -10.895, 7.714], [-6.489, -6.529, 7.653], [-6.482, -2.173, 7.636], [-2.181, -2.185, 7.724], [-8.678, -6.501, 9.126], [-8.62, -2.208, 9.16], [-8.769, -10.913, 9.228], [-4.402, -2.22, 9.279], [-4.382, -6.529, 9.284], [-4.382, -10.88, 9.33], [-8.798, -8.647, 10.657], [-8.651, -4.37, 10.711], [-8.662, -0.089, 10.747], [-4.368, -0.024, 10.785], [-4.426, -8.664, 10.899], [-4.454, -4.386, 10.914], [-2.106, -3.812, 12.131], [-2.104, -0.624, 12.299], [-10.736, -7.686, 12.309], [-10.904, -13.03, 12.426], [-6.645, -4.692, 12.499], [-6.943, -9.239, 12.492], [-8.454, -11.805, 13.555], [-4.145, -9.324, 13.585], [-8.268, -6.852, 13.681], [-5.54, -6.538, 14.438], [-9.934, -9.238, 14.435], [-5.542, -11.979, 14.428], [-5.678, -1.444, 14.548], [-9.956, -4.013, 14.625], [-11.413, -11.889, 15.35], [-2.675, -6.653, 15.319], [-2.691, -1.42, 15.343], [-7.054, -4.006, 15.368], [-7.049, -9.275, 15.383], [-4.62, -3.112, 15.668], [-0.298, -0.501, 15.7], [-8.989, -5.783, 15.693], [-3.097, -3.973, 15.702], [-7.497, -1.398, 15.736], [-7.436, -11.882, 15.707], [-4.594, -4.915, 15.7], [-9.02, -2.292, 15.694], [-4.642, -8.346, 15.708], [-8.999, -11.0, 15.745], [-11.789, -9.233, 15.724], [-8.978, -12.82, 15.718], [-7.427, -6.698, 15.71], [-9.006, -7.611, 15.732], [-4.612, -10.167, 15.767], [-5.628, -3.141, 17.154], [-1.278, -0.53, 17.21], [-9.984, -5.8, 17.211], [-9.994, -11.034, 17.232], [-5.59, -8.368, 17.237], [-2.667, -4.904, 17.161], [-7.055, -12.76, 17.248], [-7.058, -2.284, 17.232], [-11.402, -10.154, 17.178], [-4.144, -0.618, 17.212], [-4.131, -5.781, 17.212], [-8.513, -3.206, 17.155], [-7.029, -7.523, 17.266], [-4.155, -11.03, 17.266], [-8.483, -8.474, 17.193], [-7.045, -0.543, 17.255], [-7.012, -5.764, 17.158], [-7.03, -11.009, 17.186], [-11.386, -8.4, 17.272], [-2.636, -3.162, 17.236], [-4.135, -2.3, 17.254], [-4.118, -7.454, 17.156], [-8.502, -4.9, 17.196], [-12.879, -12.715, 17.211], [-8.507, -10.148, 17.247], [-9.97, -12.775, 17.218], [-5.594, -4.884, 17.215], [-1.228, -2.282, 17.303], [-5.629, -10.123, 17.242], [-9.952, -7.555, 17.251], [-8.195, -2.327, 18.649], [-8.085, -12.866, 18.716], [-3.584, -10.053, 18.687], [-8.116, -7.64, 18.674], [-3.606, -4.887, 18.675], [-0.868, -1.284, 18.74], [-9.521, -11.931, 18.702], [-5.164, -9.233, 18.706], [-9.53, -6.673, 18.697], [-5.096, -3.893, 18.652], [-8.067, -0.496, 18.701], [-7.949, -11.094, 18.694], [-3.752, -8.272, 18.676], [-7.948, -5.87, 18.64], [-3.531, -3.142, 18.736], [-5.585, -6.6, 19.099], [-9.954, -4.098, 19.114], [-5.594, -1.441, 19.134], [-5.611, -11.855, 19.138], [-9.951, -9.306, 19.127], [-7.786, -3.292, 20.013], [-3.402, -0.647, 20.192], [-11.709, -10.924, 20.066], [-7.78, -8.516, 20.121], [-3.008, -5.667, 20.108], [-6.118, -3.77, 20.007], [-1.748, -1.153, 20.208], [-10.457, -12.159, 20.109], [-6.103, -9.007, 20.095], [-10.478, -6.875, 20.095], [-7.356, -5.001, 19.997], [-3.001, -2.383, 20.205], [-12.131, -12.622, 20.111], [-7.351, -10.225, 20.08], [-3.432, -7.389, 20.128], [-5.711, -5.009, 21.166], [-1.332, -2.367, 21.431], [-9.892, -12.546, 21.764], [-5.714, -10.28, 21.226], [-9.934, -7.331, 21.743], [-8.504, -3.073, 21.583], [-4.133, -0.438, 21.804], [-4.258, -11.197, 21.241], [-8.478, -8.248, 21.734], [-4.308, -5.974, 21.209], [-7.2, -5.78, 21.545], [-2.862, -3.167, 21.805], [-6.857, -0.533, 21.224], [-7.226, -11.004, 21.637], [-11.35, -8.4, 21.367], [-6.95, -2.289, 21.191], [-6.989, -12.734, 21.454], [-11.555, -10.121, 21.587], [-6.971, -7.508, 21.354], [-2.976, -4.924, 21.761], [-5.577, -3.264, 21.583], [-1.196, -0.67, 21.833], [-10.061, -10.868, 21.22], [-5.56, -8.573, 21.74], [-10.138, -5.605, 21.222], [-8.632, -4.77, 21.178], [-4.251, -2.202, 21.465], [-12.765, -12.922, 21.766], [-8.627, -9.948, 21.22], [-4.126, -7.654, 21.75], [-6.416, -4.787, 22.796], [-2.053, -2.144, 23.004], [-11.184, -12.861, 22.887], [-6.39, -9.999, 22.845], [-11.222, -7.606, 22.888], [-8.075, -4.292, 22.797], [-3.723, -1.608, 23.018], [-12.436, -11.665, 22.905], [-8.077, -9.524, 22.86], [-3.737, -6.354, 22.856], [-6.826, -3.058, 22.819], [-2.462, -0.423, 23.021], [-10.759, -11.135, 22.84], [-6.819, -8.301, 22.894], [-2.058, -5.912, 22.859], [-4.254, -9.205, 23.832], [-8.549, -6.662, 23.802], [-4.237, -3.969, 23.848], [-8.594, -1.315, 23.925], [-8.647, -11.989, 23.874], [-6.102, -5.645, 24.271], [-1.615, -3.124, 24.35], [-6.263, -0.564, 24.363], [-6.047, -10.859, 24.312], [-10.626, -8.488, 24.247], [-4.664, -6.577, 24.264], [-8.963, -4.194, 24.254], [-4.722, -1.486, 24.376], [-4.655, -11.855, 24.332], [-9.035, -9.258, 24.228], [-6.218, -7.433, 24.28], [-10.492, -4.963, 24.261], [-6.281, -2.298, 24.297], [-6.275, -12.626, 24.41], [-10.424, -10.257, 24.29]]}, "structure_relaxed_in_r2scan": {"lattice_angstrom": [[-8.716, 0.0, 0.0], [-4.358, -13.075, 0.0], [-0.986, -3.536, 42.947]], "species": ["B", "B", "B", "B", "B", "B", "B", "B", "B", "B", "B", "B", "B", "B", "B", "B", "B", "B", "B", "B", "B", "B", "B", "B", "B", "B", "B", "B", "B", "B", "B", "B", "B", "B", "B", "B", "B", "B", "B", "B", "B", "B", "B", "B", "B", "Sc", "Sc", "Sc", "Sc", "Sc", "Ga", "Ga", "Ga", "Ga", "Ga", "Ga", "Sc", "Sb", "Sb", "Sb", "Sb", "Sb", "Sb", "Al", "Al", "Al", "Al", "Al", "Al", "Sb", "Sb", "Sb", "Sb", "Sb", "Sb", "Ga", "Ga", "Ga", "Ga", "Ga", "Ga", "Sb", "Sb", "Sb", "Sb", "Sb", "Sb", "Al", "Al", "Al", "Al", "Al", "Al", "Sb", "Sb", "Sb", "Sb", "Sb", "Sb", "Ga", "Ga", "Ga", "Ga", "Ga", "Ga", "Sb", "Sb", "Sb", "Sb", "Sb", "Sb", "Al", "Al", "Al", "Al", "Al", "Al", "Sb", "Sb", "Sb", "Sb", "Sb", "Sb", "Ga", "Ga", "Ga", "Ga", "Ga", "Ga", "Sb", "Sb", "Sb", "Sb", "Sb", "Sb", "Al", "Al", "Al", "Al", "Al", "Al", "Sb", "Sb", "Sb", "Sb", "Sb", "Sb", "Ga", "Ga", "Ga", "Ga", "Ga", "Ga", "Sb", "Sb", "Sb", "Sb", "Sb", "Sb", "Sc", "Sc", "Al", "Al", "Al", "Al", "Al", "Al", "Sc", "Sc", "Sc", "Sc", "Sc", "B", "B", "B", "B", "B", "B", "B", "B", "B", "B", "B", "B", "B", "B", "B", "B", "B", "B", "B", "B", "B", "B", "B", "B", "B", "B", "B", "B", "B", "B", "B", "B", "B", "B", "B", "B", "B", "B", "B", "B", "B", "B", "B", "B", "B", "B", "B", "B", "B", "B", "B", "B", "B", "B", "B", "B", "B", "B", "B", "B", "Sc", "Sc", "Sc", "Sc", "Sc", "B", "B", "B", "B", "B", "B", "B", "B", "B", "B", "B", "B", "B", "B", "B", "B", "B", "B", "B", "B", "B", "B", "B", "B", "B", "B", "B", "B", "B", "B", "B", "B", "B", "B", "B", "B", "B", "B", "B", "B", "B", "B", "B", "B", "B", "B", "B", "B", "B", "B", "B", "B", "B", "B", "B", "B", "B", "B", "B", "B", "Sc", "Sc", "Sc", "Sc", "Sc", "B", "B", "B", "B", "B", "B", "B", "B", "B", "B", "B", "B", "B", "B", "B"], "cartesian_positions_angstrom": [[-3.256, -3.895, -17.215], [-6.216, -7.378, -17.261], [-7.645, -6.552, -17.178], [-7.558, -11.771, -17.082], [-7.619, -1.345, -17.108], [-1.862, -4.793, -17.134], [-9.097, -3.935, -17.187], [-9.093, -9.148, -17.141], [-6.155, -12.658, -17.102], [-4.74, -1.203, -17.129], [-6.188, -2.156, -17.207], [-3.254, -9.109, -17.09], [-4.756, -6.423, -17.109], [-9.101, -2.264, -17.12], [-9.099, -7.478, -17.108], [-4.71, -11.715, -16.997], [-6.219, -3.89, -17.134], [-4.743, -4.754, -17.183], [-9.097, -12.604, -17.163], [-1.851, -1.328, -17.25], [-10.554, -6.527, -17.202], [-7.608, -4.796, -17.209], [-12.005, -12.654, -17.161], [-10.611, -11.769, -17.063], [-4.716, -10.016, -17.029], [-10.584, -10.009, -17.025], [-3.287, -2.144, -17.173], [-3.273, -7.347, -17.094], [-7.584, -10.031, -17.088], [-6.19, -9.122, -17.028], [-5.803, -8.039, -15.682], [-4.225, -3.87, -15.718], [-4.306, -8.987, -15.609], [-8.636, -6.578, -15.644], [-8.535, -11.781, -15.629], [-1.421, -0.618, -15.7], [-10.126, -5.675, -15.675], [-5.762, -3.004, -15.673], [-8.611, -1.453, -15.623], [-8.582, -4.815, -15.713], [-13.005, -12.77, -15.609], [-8.603, -9.984, -15.629], [-4.282, -2.099, -15.653], [-4.272, -7.218, -15.604], [-10.11, -10.942, -15.556], [-6.196, -0.432, -15.202], [-10.545, -8.253, -15.199], [-1.813, -3.131, -15.254], [-6.178, -5.538, -15.235], [-6.136, -10.912, -15.231], [-7.645, -8.208, -14.563], [-3.303, -5.492, -14.535], [-3.262, -0.485, -14.571], [-7.66, -3.19, -14.534], [-12.823, -12.141, -13.534], [-4.121, -9.637, -13.544], [-8.991, -10.904, -13.448], [-6.241, -4.358, -12.433], [-1.892, -4.336, -12.435], [-6.405, -13.002, -12.26], [-10.699, -8.738, -12.251], [-6.332, 0.012, -12.25], [-6.423, -8.787, -12.257], [-2.238, -2.242, -10.83], [-10.86, -6.436, -10.828], [-6.596, -6.46, -10.835], [-6.505, -2.275, -10.816], [-10.919, -10.899, -10.68], [-6.649, -10.898, -10.654], [-8.731, -2.194, -9.297], [-4.368, -6.521, -9.302], [-8.725, -6.538, -9.223], [-4.407, -10.896, -9.192], [-4.366, -2.177, -9.217], [-8.778, -10.894, -9.099], [-8.718, -8.679, -7.658], [-8.714, -4.341, -7.707], [-4.355, -8.676, -7.709], [-4.356, -4.375, -7.706], [-4.359, -0.035, -7.657], [0.003, -0.039, -7.706], [-10.896, -8.716, -6.152], [-2.179, -4.358, -6.152], [-6.537, -8.716, -6.152], [-6.537, -4.358, -6.152], [-6.537, 0.0, -6.152], [-2.179, 0.0, -6.152], [-10.896, -10.896, -4.608], [-2.179, -6.537, -4.608], [-6.537, -10.896, -4.608], [-6.537, -6.537, -4.608], [-6.537, -2.179, -4.608], [-2.179, -2.179, -4.608], [-8.716, -10.896, -3.064], [-8.716, -6.537, -3.064], [-4.358, -10.896, -3.064], [-4.358, -6.537, -3.064], [-4.358, -2.179, -3.064], [-8.716, -2.179, -3.064], [-8.716, -8.716, -1.532], [-8.716, -4.358, -1.532], [-4.358, -8.716, -1.532], [-4.358, -4.358, -1.532], [-4.358, 0.0, -1.532], [0.0, 0.0, -1.532], [-10.896, -8.716, 0.0], [-2.179, -4.358, 0.0], [-6.537, -8.716, 0.0], [-6.537, -4.358, 0.0], [-6.537, 0.0, 0.0], [-2.179, 0.0, 0.0], [-10.896, -10.896, 1.544], [-2.179, -6.537, 1.544], [-6.537, -10.896, 1.544], [-6.537, -6.537, 1.544], [-6.537, -2.179, 1.544], [-2.179, -2.179, 1.544], [-8.716, -10.896, 3.088], [-8.716, -6.537, 3.088], [-4.358, -10.896, 3.088], [-4.358, -6.537, 3.088], [-4.358, -2.179, 3.088], [-8.716, -2.179, 3.088], [-8.716, -8.716, 4.62], [-8.716, -4.358, 4.62], [-4.358, -8.716, 4.62], [-4.358, -4.358, 4.62], [-4.358, 0.0, 4.62], [0.0, 0.0, 4.62], [-10.896, -8.716, 6.152], [-2.179, -4.358, 6.152], [-6.537, -8.716, 6.152], [-6.537, -4.358, 6.152], [-6.537, 0.0, 6.152], [-2.179, 0.0, 6.152], [-10.947, -10.907, 7.693], [-2.213, -6.539, 7.697], [-6.548, -10.894, 7.708], [-6.444, -6.539, 7.634], [-6.5, -2.176, 7.708], [-2.182, -2.184, 7.747], [-8.64, -6.493, 9.069], [-8.664, -2.209, 9.258], [-8.765, -10.895, 9.232], [-4.37, -2.193, 9.351], [-4.379, -6.567, 9.295], [-4.381, -10.929, 9.286], [-8.746, -8.607, 10.609], [-8.626, -4.44, 10.717], [-8.69, -0.058, 10.813], [-4.331, 0.04, 10.837], [-4.358, -8.743, 10.881], [-4.489, -4.416, 10.901], [-2.121, -4.591, 12.181], [-2.108, -0.394, 12.402], [-10.638, -7.617, 12.343], [-10.888, -12.96, 12.439], [-6.639, -4.581, 12.516], [-6.922, -9.065, 12.518], [-8.508, -11.672, 13.624], [-4.127, -9.128, 13.612], [-8.229, -6.839, 13.743], [-5.549, -6.477, 14.578], [-9.938, -9.192, 14.596], [-5.613, -11.878, 14.592], [-5.684, -1.356, 14.606], [-9.995, -3.945, 14.676], [-11.409, -11.824, 15.397], [-2.693, -6.558, 15.354], [-2.706, -1.345, 15.33], [-7.052, -3.944, 15.404], [-7.061, -9.211, 15.416], [-4.655, -3.051, 15.721], [-0.32, -0.453, 15.756], [-9.001, -5.703, 15.727], [-3.123, -3.89, 15.785], [-7.517, -1.327, 15.779], [-7.471, -11.814, 15.762], [-4.622, -4.82, 15.754], [-9.024, -2.229, 15.752], [-4.639, -8.288, 15.754], [-9.006, -10.946, 15.804], [-11.825, -9.201, 15.753], [-8.991, -12.746, 15.759], [-7.457, -6.597, 15.776], [-9.011, -7.519, 15.798], [-4.651, -10.084, 15.751], [-5.652, -3.063, 17.203], [-1.263, -0.457, 17.288], [-9.982, -5.733, 17.262], [-9.989, -10.972, 17.292], [-5.627, -8.31, 17.259], [-2.656, -4.84, 17.225], [-7.046, -12.702, 17.284], [-7.071, -2.213, 17.281], [-11.38, -10.092, 17.21], [-4.139, -0.548, 17.257], [-4.137, -5.704, 17.25], [-8.518, -3.154, 17.187], [-7.048, -7.462, 17.3], [-4.148, -10.952, 17.252], [-8.52, -8.398, 17.258], [-7.061, -0.477, 17.304], [-6.999, -5.689, 17.218], [-7.032, -10.937, 17.239], [-11.419, -8.328, 17.305], [-2.642, -3.096, 17.311], [-4.147, -2.229, 17.291], [-4.146, -7.38, 17.205], [-8.496, -4.837, 17.232], [-12.879, -12.624, 17.21], [-8.503, -10.07, 17.282], [-9.996, -12.709, 17.25], [-5.604, -4.808, 17.284], [-1.23, -2.23, 17.343], [-5.635, -10.055, 17.268], [-10.002, -7.487, 17.261], [-8.215, -2.267, 18.679], [-8.043, -12.78, 18.76], [-3.601, -9.976, 18.697], [-8.082, -7.565, 18.733], [-3.624, -4.806, 18.722], [-0.893, -1.269, 18.796], [-9.526, -11.902, 18.744], [-5.175, -9.154, 18.733], [-9.536, -6.658, 18.73], [-5.118, -3.804, 18.705], [-8.143, -0.406, 18.714], [-7.992, -11.009, 18.736], [-3.755, -8.199, 18.719], [-7.972, -5.801, 18.682], [-3.572, -3.053, 18.791], [-5.624, -6.593, 19.138], [-9.996, -3.992, 19.173], [-5.55, -1.35, 19.175], [-5.656, -11.791, 19.16], [-9.961, -9.216, 19.139], [-7.803, -3.216, 20.055], [-3.335, -0.517, 20.232], [-11.734, -10.847, 20.088], [-7.766, -8.434, 20.174], [-3.02, -5.602, 20.149], [-6.14, -3.688, 20.062], [-1.748, -1.197, 20.248], [-10.486, -12.093, 20.136], [-6.108, -8.999, 20.125], [-10.482, -6.794, 20.129], [-7.385, -4.926, 20.044], [-3.096, -2.295, 20.258], [-12.171, -12.541, 20.131], [-7.388, -10.163, 20.128], [-3.43, -7.332, 20.175], [-5.738, -4.952, 21.201], [-1.311, -2.288, 21.562], [-9.932, -12.491, 21.773], [-5.747, -10.231, 21.281], [-9.963, -7.273, 21.772], [-8.504, -2.991, 21.652], [-4.2, -0.406, 21.78], [-4.286, -11.133, 21.273], [-8.511, -8.183, 21.774], [-4.321, -5.907, 21.252], [-7.226, -5.704, 21.596], [-2.844, -3.136, 21.811], [-6.895, -0.46, 21.244], [-7.282, -10.916, 21.72], [-11.392, -8.352, 21.45], [-6.953, -2.221, 21.219], [-7.063, -12.631, 21.602], [-11.586, -10.064, 21.621], [-7.02, -7.417, 21.444], [-2.981, -4.873, 21.801], [-5.605, -3.228, 21.668], [-1.223, -0.551, 21.81], [-10.09, -10.802, 21.249], [-5.6, -8.504, 21.772], [-10.145, -5.542, 21.273], [-8.652, -4.696, 21.243], [-4.276, -2.191, 21.588], [-12.797, -12.84, 21.784], [-8.661, -9.871, 21.265], [-4.165, -7.584, 21.774], [-6.414, -4.676, 22.823], [-2.147, -2.146, 23.098], [-11.222, -12.797, 22.902], [-6.416, -9.917, 22.89], [-11.215, -7.543, 22.955], [-8.09, -4.214, 22.852], [-3.759, -1.477, 23.09], [-12.449, -11.573, 22.923], [-8.101, -9.472, 22.9], [-3.75, -6.292, 22.894], [-6.883, -2.964, 22.853], [-2.392, -0.401, 23.103], [-10.779, -11.079, 22.863], [-6.853, -8.226, 22.948], [-2.065, -5.859, 22.908], [-4.258, -9.16, 23.858], [-8.607, -6.606, 23.854], [-4.262, -3.872, 23.872], [-8.64, -1.297, 23.967], [-8.62, -11.901, 23.888], [-6.112, -5.55, 24.303], [-1.663, -3.081, 24.441], [-6.294, -0.484, 24.367], [-6.102, -10.799, 24.338], [-10.626, -8.426, 24.327], [-4.692, -6.514, 24.286], [-8.975, -4.09, 24.314], [-4.774, -1.423, 24.422], [-4.657, -11.726, 24.358], [-9.046, -9.245, 24.289], [-6.262, -7.342, 24.323], [-10.464, -4.934, 24.331], [-6.347, -2.215, 24.341], [-6.201, -12.59, 24.446], [-10.463, -10.209, 24.325]]}}], "notes_on_the_results": {"notes": ["the search could add or remove atoms at the chemical potentials given, as if from a reservoir, and the interface energy includes what that gained; had the two crystals been their only source, with pure elements left over or the alloy's proportions shifted, the same cells would give 2.09 J/m², or less if those elements reacted in turn", "along (001) this ordered alloy is a stack of pure planes, and the search tried only three of each face's four endings, so which parent compound's layer meets the contact, and a surplus of up to a plane, may come from that limit or from only a slight preference"]}, "run_times": ["structure search with the learned potential PET-MAD, 3 runs (259 to 317 atoms): 1,708 to 2,391 s each on 16 vCPUs (AMD EPYC).", "r²SCAN relaxation in our DFT code (317 atoms): 726 s on 60 vCPUs (AMD EPYC).", "r²SCAN single point in our DFT code (317 atoms): 1,766 s on 60 vCPUs (Intel Xeon)."]}